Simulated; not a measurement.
{"formula": "Sr2FeN2", "space_group": "C2/m", "property": "magnetocrystalline anisotropy and orbital moments", "method": {"name": "r²SCAN with spin–orbit coupling, by second variation with a local stand-in for r²SCAN's exchange–correlation kernel in the spins' response", "program": "dft", "known_error": "On insulators with first-row d³ or high-spin d⁵ ions in our tests, it missed the measured anisotropy by up to 0.35 meV per magnetic atom."}, "notes": ["Orbital moments are means over a site's atoms, within atomic spheres, in second variation, and positive where parallel to the atom's spin.", "The finest k-mesh has 400 points, with 199 empty bands and a smearing of 0.05 eV.", "The anisotropy is for 0 K, and includes the dipolar energy. We haven't tested the orbital moments against measurements.", "An element's sites are numbered as they come in the structure.", "The remaining notes are on the crystal's structure and ground state.", "r²SCAN can choose the wrong magnetic order, or give one to a crystal that really has none.", "r²SCAN puts the magnetic metals Cr, Fe and Co too low in energy beside many of their compounds, so this crystal's energy above the hull may be too high."], "caution": "The crystal's structure or ground state is in some doubt; see the notes after the results.", "values": {"anisotropy_constant_MJ_per_m3": 0.31, "anisotropy_energy_meV_per_magnetic_atom": 0.18, "easy_axis": "[1 0 −0.70]", "hard_axis": "b", "direction_is_clear_of_the_known_error": false, "orbital_moments_μB": {"spins along [1 0 −0.70]": {"Fe": 0.03, "N2": -0.002}, "spins along [102]": {"Fe": 0.038, "N2": 0.003}}}, "structure": {"cell": {"a": 11.422, "b": 5.312, "c": 7.218, "beta": 123.26}, "sites": [["Sr", "4i", 0.0478, 0, 0.279], ["Sr", "4i", 0.3189, 0, 0.9066], ["Fe", "4i", 0.3738, 0, 0.3742], ["N", "4i", 0.1924, 0, 0.1182], ["N", "4i", 0.4808, 0, 0.6853]], "relaxed_in": "r²SCAN", "starting_structure": "a calculated one from the Alexandria database"}, "ground_state": {"method": "r²SCAN", "program": "dft", "energy_above_hull_meV_per_atom": 14, "magnetic_order": "antiferromagnetic"}, "notes_on_the_results": {"notes": ["In the calculated order, spins are opposed in all of the Fe–Fe pairs at 2.42 Å. The real crystal's pattern can be another.", "Spin–orbit coupling is added to the collinear state by second variation. In r²SCAN the spin moments within atomic spheres are Fe ±2.59, N1 ±0.12 μB. Without spin–orbit coupling, and on a rough k-mesh, the gap is about 0.8 eV.", "The easiest direction comes out as [1 0 −0.70]. Spins along [102] cost 0.176 meV per magnetic atom more, and along b, the hardest, 0.359. The barrier between the first two is K = 0.308 MJ/m³. In our tests on insulators semilocal functionals have missed by as much as this K, so which direction is easiest is in some doubt.", "In meV per magnetic atom, the energy along [102] less that along [1 0 −0.70] is made of +0.164 from spin–orbit coupling in second variation and +0.012 from the dipolar fields of every atom's moment, an anion's too (without a sample's shape). Half the change in each element's spin–orbit energy is Sr −0.003, Fe +0.164, N +0.004. That splits what two elements cause together equally between them, and would add up to the first part if second order were exact.", "The remaining notes are on the crystal's structure and ground state.", "Without a U, the gap in r²SCAN of a compound with moments on an open d shell can be several times too narrow."]}, "run_times": {"this_property": ["r²SCAN single point with force-theorem magnetic anisotropy, 2 runs (20 atoms, 50 k-points, spin-polarised): 63 s and 2.9 min (400-point k-mesh for the non-self-consistent bands) on 16 vCPUs (AMD EPYC).", "pymatgen, Ewald sums of magnetic dipoles: 2 s on 4 vCPUs (AMD EPYC).", "Together these used 64 vCPU-minutes."]}}